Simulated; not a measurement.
{"film": "amorphous In–Sn oxide (In:Sn = 5:1)", "defect": "one H in an oxygen vacancy", "series": "Single H atoms in oxygen vacancies in amorphous In–Sn oxide (In:Sn = 5:1), from site to site", "method": "Plane-wave PAW DFT in our DFT code, at the one k-point (¼, ¼, ¼) and at the film's own fixed lattice. r²SCAN found the structures, with the middle of a smooth cutoff at 330 eV in the searches and then at 540 eV. HSE06, DD-PBE0 and HISS are single points at those structures, at 510 eV. DD-PBE0 has 1/ε∞ = 0.242 of exact exchange, by the film's calculated ε∞, and HISS is a double range-separated hybrid. An even number of electrons was relaxed without spin, and then tested for a lower magnetic state in r²SCAN, but in the hybrids only at saddles with a narrow gap. \"HSE06, relaxed\" is no single point, but has each structure converged again in HSE06. At each charge DFT relaxed starting structures about the site, and for a full shell that stayed there a learned potential proposed more. The lowest form at the site was taken, which needn't be the lowest in the cell. Where hops were searched, it then settled, step by step, into any lower minimum that it reaches with its electrons kept, either over less than 0.2 eV or, if that minimum is no hop away, by a way no higher than its lowest hop. Values are for the settled form unless they say otherwise. Only forms with the H on metal were searched, and a hydroxyl beside trapped electrons may lie lower, as one did by 1.1 eV in r²SCAN in a cell of amorphous SnO₂. Further electrons count as the defect's if a metal within 4.2 Å of the H has a good share of them, so their trap may be a new bond beside it. Some starts at −1 moved metals, an O or the H by 1 to 3 Å to make room for one, and how fast such a form arises is unknown. The learned potential followed up only the first round of those starts, and only where that gave a new or lower form. A formation energy has the Fermi level at the conduction edge, counts O from ½O₂ and H from ½H₂ at rest, and has Kumagai and Oba's correction for a charge's images. A level (q/q′) is the Fermi level at which those charges tie. Levels are counted from the same method's conduction edge in the perfect cell, with its atoms at rest, so a negative one is in the gap and a positive one in the band. That edge is at Γ, from a 2×2×2 mesh. Electrons that spread over more than a quarter of the atoms are the band's, and give no value. Atoms' shares and charges, lengths and harmonic wavenumbers are r²SCAN's. A free energy adds the ideal gas and three modes for each atom that comes or goes, and no other change in the film's vibrations or edges. To see whether the glass itself had relaxed, each full shell's form was undone, with any missing O put back in the best of up to 25 holes. A form one hop away wasn't, and may include such a gain. It's the end of one of the lowest few hops, and others may end lower. A metal counts as bonded to O and to H within 2.65 and 2.45 Å for In and 2.6 and 2.35 Å for Sn. A bond to O is broken or made if it passes that by 0.15 Å on both sides. Coordinates are in Å from the O, the vacant site, the H or the middle of two H.", "film's_making": "The film is modelled by 6 cubic and periodic cells of 155 atoms, with no surface and no hydrogen of their own. They're fully oxidised (In at +3, Sn at +4), so no cation dopes them, and they have no carriers. A learned potential cooled each from a melt, at 30 K/ps from 1,900 to 700 K, at no pressure. Its cations began mixed at random, and cells so small can't show whether they would separate. 3 more of this film's cells were dropped for beginning to crystallise. r²SCAN relaxed the cells to zero pressure, though a cube keeps a shear stress, mostly of 1 to 2 GPa, and aged them: it put a vacancy (neutral, and +2) or a proton at each O, or a hydride beside each metal atom, relaxed, undid that and relaxed again, and kept forms that were over 0.04 eV lower with no O–O or metal–metal bond. A wider search can still find lower ones. A sputtered or ALD film isn't made so, and its structure may differ.", "known_errors": "A random sample of defects was repeated, across some tens of amorphous oxides of In or Sn with various other cations. At the same structures, 34 r²SCAN levels differed in VASP by 0.03 eV, and 70 formation energies by 0.05 (root mean squares; 2 and 4% of the gap). From each method's conduction edge, 136 levels lay on average 0.53 eV higher in r²SCAN than in the RPA with G₀W₀'s edge, and 0.38 higher in HSE06 (20 and 14% of G₀W₀'s gap). DD-PBE0's and HISS's differed from the RPA's by 2 and 4% of it (root mean squares), though their gaps are 19 and 23% wider. None of those was a one-electron level, or that of a hydroxyl's own search. The following tests are of the same methods in amorphous In–Ga–Zn oxides, and not in this film. At 34 sites r²SCAN's search was repeated with twice the effort and another seed. Of their 60 forms, 49 kept their energy within 0.05 eV. Seven came out lower, by up to 0.4 eV (about 30% of r²SCAN's gap), and four higher, by up to 0.75. Forms in five compositions were relaxed again in cells eight times as large, in r²SCAN at the lower cutoff and with no new search. Some bare vacancies then gave their electrons to the band, and fell by 0.4 to 1.5 eV (30% of r²SCAN's gap or more), so the small cell can hold forms that a film wouldn't. They were all three neutral ones whose filled level lay within 0.3 eV of the conduction edge, three of 13 from there to 0.7, and seven of nine at +1 within 0.6, but none of 13 deeper forms. With electrons kept at the defect, 39 levels moved by 0.05 eV (root mean square; 4% of that gap), and 81 formation energies by 0.06, but 20 others, in which more than five atoms move over 0.5 Å, by 0.18 (15%). Those tests were made before starts that rearrange the film were added at −1. With about twice the starts, that form's energy then stayed within 0.05 eV at 11 of 16 sites, fell at two, by up to 0.7 eV (about half of r²SCAN's gap), and rose at three, by up to 0.5. In cells eight times as large, 20 forms with two electrons trapped beside one H were relaxed again too. Five of the nine whose filled level lay over r²SCAN's conduction edge or within 0.3 eV of it gave them to the band, but none of 11 deeper ones. With their electrons kept, their levels moved by 0.05 eV (root mean square; 3% of r²SCAN's gap).", "lab_check": "Nothing that this method gives for defects in this film has been checked against measurements. Against six measured amorphous oxides with Sn or Mg, HSE06's gaps were on average 31% too narrow, and HISS's and DD-PBE0's 12 and 15% off (root mean squares). What follows is of the same method in oxides of In, Ga and Zn alone. We found no measured thermodynamic level or formation energy of this defect in an amorphous film, so those and their trends with composition are unchecked. In crystalline ZnO, r²SCAN makes H on an O site a shallow donor, as is observed. Five of hydrogen's harmonic wavenumbers in crystalline ZnO and In₂O₃ were 5.3% from measured ones in r²SCAN (root mean square, with the stretches' anharmonicity taken out), which just misses our bar of 5%. This defect's two were 8% low and 5% high. HSE06's gap of amorphous InGaZnO₄ is 21% under measured ones, and DD-PBE0's and HISS's are 8 to 9% over.", "cell": {"atoms": "In50 Sn10 O95", "side_Å": 12.67, "film's_density_g/cm³": 6.92}, "site": "cell 4, site 110 (In3Sn), an O that was chosen at random, apart from its cell's others", "that_O_in_the_perfect_film": {"its_metals_(and_how_many_O_each_has)": "In at 2.09 Å (6 O), Sn at 2.14 Å (6 O), In at 2.22 Å (5 O), In at 2.29 Å (6 O)", "electron's_potential_energy_over_the_mean_at_O_eV": -0.16, "atoms_within_3.5_Å_xyz": "O 0.00 0.00 0.00; In 1.35 -0.34 -1.55; Sn 0.81 -1.40 1.40; In -2.19 -0.36 0.16; In 0.13 2.28 -0.06; O -1.07 -0.86 2.18; O -2.01 1.76 -0.27; O 2.32 1.53 -0.53; O 2.45 -1.41 -0.01; O 0.10 -2.94 0.20; O -0.32 -0.26 -2.93; O 1.98 0.01 2.34; O 0.21 2.22 2.20; O 0.07 2.34 -2.29; O -2.40 -2.10 -1.04"}, "cell's_gap_eV": {"r²SCAN": 1.12, "HSE06": 2.09, "DD-PBE0": 2.71, "HISS": 3.06, "HSE06, relaxed": 2.17}, "calculated_static_permittivity_in_the_correction": 17.0, "level_(+1/−1)_from_the_conduction_edge_eV": {"r²SCAN": 1.03, "HSE06": 0.74, "DD-PBE0": 0.48, "HISS": 0.23, "HSE06, relaxed": 0.7}, "those_methods_agree_on_it": true, "formation_energy_of_this_site's_vacancy_with_no_H,_before_any_settling_elsewhere,_by_charge_eV": {"+2": {"r²SCAN": 1.8, "HSE06": 1.52, "DD-PBE0": 2.09, "HISS": 2.25}, "0": {"r²SCAN": 5.82, "HSE06": 5.44, "DD-PBE0": 5.45, "HISS": 5.91, "HSE06, relaxed": 5.44}}, "notes": ["At charge 0, relaxing in HSE06 led to another structure, with a move of 1.3 Å, so that has no value.", "At charge 0, the form given is a separate and much higher structure, and not the lowest charge's form with one electron fewer, so no level is taken from it.", "At charge −1, in r²SCAN, the highest filled level lies over the conduction edge or within 0.3 eV of it, so in a larger cell the band may take its electrons.", "At charge −1, the film doesn't go back once the defect is undone, but in r²SCAN stays 0.57 eV over where it began."], "note_on_the_runs": "A run of rough relaxations has up to four, with the time of all and the steps of the longest.", "run_times": ["rough r²SCAN relaxations of a search, in our DFT code, 42 runs (155 atoms): 88 to 1,564 s each on 4 vCPUs (AMD EPYC, Intel Xeon).", "relaxations with a learned potential, and not DFT, 2 runs (155 atoms): 6 to 8 s each on one shared H100.", "r²SCAN relaxation and single point, in our DFT code, 6 runs (155 atoms): 135 to 648 s each on 8 vCPUs (AMD EPYC, AMD EPYC 9755, Intel Xeon).", "single points in HSE06, DD-PBE0, HISS, with the search for lower states, in our DFT code, 4 runs (155 atoms): 35 to 139 s each on one H100.", "HSE06 relaxation and single point, in our DFT code, 4 runs (155 atoms): 22 to 64 s each on one H100.", "r²SCAN force constants by finite differences, in our DFT code, 3 runs (155 atoms): 142 to 313 s each on 8 vCPUs (AMD EPYC, AMD EPYC 9755).", "the molecule O₂ in each method, in our DFT code (2 atoms): 290 s on 8 vCPUs (AMD EPYC).", "the molecule H₂ in each method, in our DFT code (2 atoms): 97 s on 8 vCPUs (AMD EPYC).", "single points in r²SCAN, HSE06, DD-PBE0, HISS, with the search for lower states, in our DFT code (155 atoms): 104 s on one H100.", "single points in HSE06, with the search for lower states, in our DFT code (155 atoms): 36 s on one H100."]}